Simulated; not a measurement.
{"formula": "C7H4N4S", "space_group": "P2_1/c", "property": "electric field gradients and quadrupole couplings", "method": {"name": "r²SCAN+rVV10", "program": "dft", "known_error": "In our tests on 74 crystals, 83 quadrupole couplings of various elements lay typically 10% from the measured ones, and within 25% four times in five, though small ones can be far off."}, "notes": ["The gradients are for atoms at rest. Vzz is the tensor's principal value of largest size. A coupling is the size of eQVzz/h, for the isotope's tabulated quadrupole moment Q (Stone, IAEA, INDC(NDS)-0833, 2021). A site's number counts its element's sites in the structure's order.", "Our tests had no ²H, and no ¹⁴N in a molecule. Where water or a CH₃, NH₃ or NH₄ group turns, a measured coupling is an average, and can be far smaller.", "The remaining notes are on the crystal's structure and ground state.", "In a crystal of molecules, the gap in r²SCAN+rVV10 was typically 35 to 45% narrower than by G₀W₀ in our tests."], "values": {"sites": {"C1": {"Vzz_1e21_V_per_m2": -2.68, "asymmetry": 0.05}, "C2": {"Vzz_1e21_V_per_m2": 2.37, "asymmetry": 0.27}, "C3": {"Vzz_1e21_V_per_m2": 2.47, "asymmetry": 0.34}, "C4": {"Vzz_1e21_V_per_m2": 1.51, "asymmetry": 0.76}, "C5": {"Vzz_1e21_V_per_m2": -3.26, "asymmetry": 0.02}, "C6": {"Vzz_1e21_V_per_m2": -2.12, "asymmetry": 0.34}, "C7": {"Vzz_1e21_V_per_m2": 1.06, "asymmetry": 0.53}, "H1": {"Vzz_1e21_V_per_m2": 2.84, "asymmetry": 0.07, "isotope": "2H", "quadrupole_coupling_size_MHz": 0.196, "highest_NQR_line_MHz": 0.151}, "H2": {"Vzz_1e21_V_per_m2": 2.86, "asymmetry": 0.05, "isotope": "2H", "quadrupole_coupling_size_MHz": 0.198, "highest_NQR_line_MHz": 0.151}, "H3": {"Vzz_1e21_V_per_m2": 2.81, "asymmetry": 0.07, "isotope": "2H", "quadrupole_coupling_size_MHz": 0.194, "highest_NQR_line_MHz": 0.149}, "H4": {"Vzz_1e21_V_per_m2": 2.12, "asymmetry": 0.23, "isotope": "2H", "quadrupole_coupling_size_MHz": 0.146, "highest_NQR_line_MHz": 0.118}, "N1": {"Vzz_1e21_V_per_m2": -8.05, "asymmetry": 0.32, "Vzz_axis": "towards a neighbouring C", "isotope": "14N", "quadrupole_coupling_size_MHz": 3.98, "highest_NQR_line_MHz": 3.31}, "N2": {"Vzz_1e21_V_per_m2": 5.38, "asymmetry": 0.66, "Vzz_axis": "at 83° to the line to its nearest atom, an H", "isotope": "14N", "quadrupole_coupling_size_MHz": 2.66, "highest_NQR_line_MHz": 2.43}, "N3": {"Vzz_1e21_V_per_m2": -8.1, "asymmetry": 0.39, "Vzz_axis": "at 62° to its shortest bond (to N)", "isotope": "14N", "quadrupole_coupling_size_MHz": 4.0, "highest_NQR_line_MHz": 3.39}, "N4": {"Vzz_1e21_V_per_m2": -8.81, "asymmetry": 0.68, "Vzz_axis": "at 48° to its shortest bond (to N)", "isotope": "14N", "quadrupole_coupling_size_MHz": 4.35, "highest_NQR_line_MHz": 4.01}, "S": {"Vzz_1e21_V_per_m2": 16.6, "asymmetry": 0.48, "isotope": "33S", "quadrupole_coupling_size_MHz": 27.8, "highest_NQR_line_MHz": 14.4}}}, "structure": {"cell": {"a": 8.609, "b": 9.267, "c": 9.033, "beta": 90.83}, "sites": [["C", "4e", 0.0825, 0.133, 0.3], ["C", "4e", 0.147, 0.2382, 0.3884], ["C", "4e", 0.2425, 0.1814, 0.5021], ["C", "4e", 0.2487, 0.0324, 0.4997], ["C", "4e", 0.2629, 0.6824, 0.5298], ["C", "4e", 0.3353, 0.5609, 0.0964], ["C", "4e", 0.3443, 0.711, 0.1094], ["H", "4e", 0.0063, 0.1442, 0.2046], ["H", "4e", 0.1271, 0.1474, 0.8734], ["H", "4e", 0.3038, 0.2479, 0.5824], ["H", "4e", 0.4726, 0.0906, 0.728], ["N", "4e", 0.1949, 0.5952, 0.4639], ["N", "4e", 0.4374, 0.5147, 0.2012], ["N", "4e", 0.4499, 0.7431, 0.2191], ["N", "4e", 0.4948, 0.124, 0.2267], ["S", "4e", 0.1368, 0.5355, 0.8554]], "relaxed_in": "r²SCAN+rVV10", "starting_structure": "a measured one from the Crystallography Open Database"}, "ground_state": {"method": "r²SCAN+rVV10", "program": "dft", "energy_above_hull_meV_per_atom": 322, "magnetic_order": "none"}, "notes_on_the_results": {"notes": ["By Löwdin's projections, N1's p orbital along the axis of Vzz holds 1.49 electrons, and the two across it 1.10 each on average; N3's p orbital along the axis of Vzz holds 1.50 electrons, and the two across it 1.12 each on average; N4's p orbital along the axis of Vzz holds 1.47 electrons, and the two across it 1.05 each on average. These counts move charge from anions to cations, so they compare only between sites with like neighbours, and to about 0.03 electron. In our tests such counts followed large changes of a gradient, but not always those of about 10%."]}, "run_times": {"this_property": ["r²SCAN+rVV10 single point with electric field gradients (64 atoms, 54 k-points): 17 s on 16 vCPUs (AMD EPYC).", "r²SCAN+rVV10 single point (64 atoms, 54 k-points): 43 s on 16 vCPUs (AMD EPYC).", "Together these used 16 vCPU-minutes."]}}